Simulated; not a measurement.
{"formula": "HfTaMo", "space_group": "Imma", "property": "optical response and colour of a metal", "method": {"name": "r²SCAN", "program": "dft", "known_error": "In our tests on 21 metals, its reflectance near 633 nm missed the measured one by 4 percentage points in the median, but by 19 to 28 in copper, TiN and AuAl₂, and in an earlier test by 38 in VN."}, "notes": ["The spectrum is that of independent particles, without local fields or spin–orbit coupling. The free electrons' damping isn't calculated, but taken as 0.1 eV. The transitions between bands are smeared by 0.1 eV, and their lifetimes, which would smooth peaks and dips, are left out.", "A reflectance is a flat surface's at normal incidence, and the colour is that of its mirror reflection in daylight. They and ε are means over polarisations. The film is free-standing and has that mean ε, and the sunlight is AM1.5G. The sphere is far smaller than the wavelength, and a value for a range is a mean over photon energy. The dip is the lowest clear local minimum from 390 to 750 nm, and its place is only rough.", "The lowest plasmon is taken as the first energy at which ε₁ rises through zero with an ε₂ under 2, or under 5 if that zero is sharp. The strongest peak of energy loss can lie far higher. Over 8 eV ε₁ often grazes zero, so the plasmon can be many eV wide, and another zero could have counted. Its energy hasn't been tested against measurement."], "structure": {"cell": {"a": 5.298, "b": 5.606, "c": 7.612}, "sites": [["Hf", "4e", 0, 0.25, 0.6239], ["Ta", "4a", 0, 0, 0], ["Mo", "4c", 0.25, 0.25, 0.25]], "relaxed_in": "r²SCAN", "starting_structure": "a calculated one from the Alexandria database"}, "values": {"unscreened_plasma_energy_of_free_electrons_eV": 4.49, "least_unscreened_plasma_energy_over_polarisations_eV": 4.11, "polarisation_of_plasmon_and_onset": "along a", "lowest_plasmon_eV": 20.58, "interband_onset_eV": null, "reflectance_percent": {"450 nm": 64, "550 nm": 60, "633 nm": 59, "650 nm": 58}, "permittivity_at_633_nm": {"ε1": 6.6, "ε2": 33}, "dip_in_reflectance": {"wavelength_nm": 720, "reflectance_percent": 57}, "interband_ε2": {"0.5 eV": 56, "0.75 eV": 48, "1 eV": 40, "1.25 eV": 36, "1.5 eV": 29, "2 eV": 32, "3 eV": 19, "5 eV": 8.9}, "colour_CIELAB": {"L*": 82, "a*": -1, "b*": -3, "C*": 3}, "sunlight_absorbed_by_an_opaque_piece_percent": 38, "daylight_through_a_10_nm_film_percent": 12, "width_of_hyperbolic_range_eV": 0.0, "absorption_of_a_small_sphere_in_water_um2_per_um3": {"400 to 700 nm": 9.6, "700 to 1350 nm": 4.1}, "mean_interband_ε2_from_800_to_2500_nm": 41}, "ground_state": {"method": "r²SCAN", "program": "dft", "energy_above_hull_meV_per_atom": 13, "magnetic_order": "none"}, "notes_on_the_results": {"notes": ["The free electrons' plasma energy is 4.49 eV (5.1 along a, 4.2 along b and 4.1 along c). The plasmon is given for light polarised along a, where the crystal conducts best. That polarisation's ε₁ first rises through zero at 1.61 eV, but with an ε₂ of 31 that is too damped to count as a plasmon. The lowest zero that is sharp, or has little loss, is the plasmon at 20.58 eV.", "For light polarised along a, the ε₂ of the transitions between bands is already over 1 at 0.3 eV, the lowest energy that is looked at, so no onset is given. A clear window, in which it stays under 1 just above the plasmon, is looked for only where the plasmon lies under 5 eV.", "At 633 nm, depending on the polarisation, it reflects 60% along a, 58% along b and 59% along c, a contrast of 2 points.", "The absorption of a small sphere of it in water has no strong, clear peak between 0.5 and 5 eV, but rises to 58 μm² per μm³ by 5 eV. The sphere's plasmon needs ε₁ near −3.5 and a small ε₂.", "From 0.88 eV to 1.60 eV, ε₁ is negative for one polarisation and positive for another, and that is the widest of several such stretches. But to count as hyperbolic it has to be larger in size than ε₂ in both, and no such range is 0.05 eV wide. Within that stretch it comes nearest at 1.39 eV, where ε is −5.0 + 36i along a, 3.6 + 32i along b and 4.3 + 29i along c."]}, "run_times": {"this_property": ["r²SCAN single point with independent-particle optics (6 atoms, 8×8×8 k-mesh, 118 bands, k·p interpolation between the k-points): 95 s on 4 vCPUs (AMD EPYC)."]}}